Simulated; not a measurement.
{"formula": "HfPd2Zn3", "space_group": "P4mm", "property": "electric field gradients and quadrupole couplings", "method": {"name": "r²SCAN", "program": "our DFT code", "known_error": "These runs use our DFT code's usual PAW data, as the ground state did."}, "notes": ["The gradients are for atoms at rest. Vzz is the tensor's principal value of largest size. A coupling is the size of eQVzz/h, for the isotope's tabulated quadrupole moment Q (Stone, IAEA, INDC(NDS)-0833, 2021). A site's number counts its element's sites in the structure's order.", "Spin–orbit coupling is left out, which can move the gradients at and beside Hf. In our tests it moved some heavy elements' by next to nothing, and Bi's in Bi₂Se₃ by over half.", "The gradients are those of the magnetic state, whose order, uneven filling of the orbitals or slight distortion can give a site a gradient or an asymmetry that the structure's symmetry forbids. Where it makes a site's atoms differ, the largest is given. An NQR line leaves out the hyperfine field of that order, which would split it.", "The remaining notes are on the crystal's structure and ground state.", "r²SCAN can give a metal moments that are too large, or that the real one lacks, and can choose the wrong order."], "caution": "Some of these results are doubtful; see the notes after them.", "structure": {"cell": {"a": 3.201, "c": 8.98}, "sites": [["Hf", "1a", 0, 0, 0], ["Pd", "1a", 0, 0, 0.3489], ["Pd", "1b", 0.5, 0.5, 0.8131], ["Zn", "1a", 0, 0, 0.6566], ["Zn", "1b", 0.5, 0.5, 0.1967], ["Zn", "1b", 0.5, 0.5, 0.5002]], "relaxed_in": "r²SCAN", "starting_structure": "a calculated one from the Open Quantum Materials Database"}, "values": {"sites": {"Hf": {"Vzz_1e21_V_per_m2": 2.76, "asymmetry": 0.0, "isotope": "177Hf", "quadrupole_coupling_size_MHz": 225, "highest_NQR_line_MHz": 48.3}, "Pd1": {"Vzz_1e21_V_per_m2": null}, "Pd2": {"Vzz_1e21_V_per_m2": -3.46, "asymmetry": 0.0, "isotope": "105Pd", "quadrupole_coupling_size_MHz": 55.2, "highest_NQR_line_MHz": 16.6}, "Zn1": {"Vzz_1e21_V_per_m2": -3.03, "asymmetry": 0.0, "Vzz_axis": "along c (towards a neighbouring Pd)", "isotope": "67Zn", "quadrupole_coupling_size_MHz": 8.93, "highest_NQR_line_MHz": 2.68}, "Zn2": {"Vzz_1e21_V_per_m2": 0.3, "asymmetry": 0.0, "Vzz_axis": "along c (towards a neighbouring Zn)", "isotope": "67Zn", "quadrupole_coupling_size_MHz": 0.891, "highest_NQR_line_MHz": 0.267}, "Zn3": {"Vzz_1e21_V_per_m2": -0.9, "asymmetry": 0.0, "Vzz_axis": "along c (along its bonds to Pd and Zn)", "isotope": "67Zn", "quadrupole_coupling_size_MHz": 2.65, "highest_NQR_line_MHz": 0.794}}}, "ground_state": {"method": "r²SCAN", "program": "our DFT code", "energy_above_hull_meV_per_atom": 86, "magnetic_order": "ferromagnetic", "kind_of_order_is_decided_in_this_method": false}, "notes_on_the_results": {"notes": ["In 10²¹ V/m², Vzz comes out as −0.06 (asymmetry 0.00) at Pd1. That isn't given as a value, since it changes much with the k-points.", "At Zn2, a coarser mesh of k-points changes the gradient by 11%.", "The gradient at Pd2 is what is left of large parts that cancel. In our repeats of gradients over 0.3 × 10²¹ V/m² that passed our other checks, our DFT code's and VASP's sizes differed by over a quarter at 3 of 36 sites of Pd.", "At Hf and Pd2, a coarser mesh of k-points may change the gradient by up to a quarter, or by 0.04 × 10²¹ V/m² where it is small.", "The remaining notes are on the crystal's structure and ground state.", "The magnetic order is undecided, since the lowest states are too close to rank with confidence."]}, "run_times": {"this_property": ["Our DFT code, r²SCAN single point with electric field gradients (6 atoms, 4,332 k-points, spin-polarised): 3.0 min on 4 vCPUs (Intel Xeon).", "Our DFT code, r²SCAN single point with electric field gradients on a coarser k-mesh as a check (6 atoms, 1,960 k-points, spin-polarised): 96 s on 4 vCPUs (Intel Xeon).", "Together these used 18 vCPU-minutes."]}}